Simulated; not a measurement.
{"formula": "CaAg2Sn2", "space_group": "I4/mmm", "property": "orbital make-up of the electronic states", "method": {"name": "r²SCAN, with Löwdin's projections of the states", "program": "our DFT code", "known_error": "In our tests on 61 crystals, our DFT code and VASP agreed within 0.05 eV on a centre and 1 point on a share nine times in ten, but another choice of orbitals often changes a share by 10 to 60% of itself, and typically moves a centre by 0.1 eV, or by 0.3 for an early metal's d and 0.7 for a metal's p."}, "notes": ["Our DFT code projects the states on free atoms' orbitals, made orthogonal by Löwdin's method, and our own script averages over energy, so counts and shares are approximate.", "A shell's centre is the mean energy of the middle 80% of its filled states, over all its element's atoms, and its marks are the means around their 10% and 90% points. Its count includes its share of the bonds, so a formally empty shell has one too.", "Energies are from the Fermi level, and states are counted down to −12 eV, or −17 for Sn 5s and Sn 5p. A shell may have gaps between its marks, so its centre is a mean and needn't be a level. Weight in a distant band can pull a mark far out, and the centre too.", "Densities of states are of both spins, and are converged to about 5%, except beside narrow peaks and in dips. Those at the Fermi level are averaged over about 0.1 eV, so beside a steep edge they take in its tail.", "The rest of the states lies in shells that aren't named, such as most elements' outer s, or in no orbital, as between the atoms. Most metals' empty p shells aren't projected on, so their neighbours' counts and shares take in part of that weight.", "The empty d shell of Ca is projected on for the shares, and not for the counts.", "The d shell of Ca is wide enough to take in part of the neighbours' states, so its weight at the Fermi level can be too high.", "These states are calculated without spin–orbit coupling, which would split Sn 5p.", "The remaining notes are on the crystal's structure and ground state.", "r²SCAN puts grey tin, the reference for Sn, about 0.1 eV per atom too far below white tin, the metal (against the real difference in Mehl et al., arXiv:2010.07168). So a metal's formation energy can be about 0.1 eV too high for each Sn atom, as our fit to measured intermetallics also finds, with a wide scatter. That changes its energy above the hull only where elemental Sn is a competing phase."], "caution": "The crystal's structure or ground state is in some doubt; see the notes after the results.", "structure": {"cell": {"a": 4.535, "c": 11.911}, "sites": [["Ca", "2a", 0, 0, 0], ["Ag", "4d", 0, 0.5, 0.25], ["Sn", "4e", 0, 0, 0.3839]], "relaxed_in": "r²SCAN", "starting_structure": "a calculated one from the Alexandria database"}, "values": {"filled_shells": {"Ag 4d": {"electrons_per_atom": 9.8, "centre_eV": -5.0, "lower_mark_eV": -5.7, "upper_mark_eV": -4.1}, "Sn 5s": {"electrons_per_atom": 1.6, "centre_eV": -7.54, "lower_mark_eV": -9.3, "upper_mark_eV": -2.4}, "Sn 5p": {"electrons_per_atom": 3.4, "centre_eV": -2.5, "lower_mark_eV": -5.9, "upper_mark_eV": -0.4}}, "states_at_the_fermi_level_per_eV_per_atom": 0.34, "mean_states_per_eV_per_atom_in_ranges_from_the_fermi_level": {"−1.5 to 0 eV": 0.49, "−0.3 to 0 eV": 0.42, "0 to 0.3 eV": 0.28, "0 to 1.5 eV": 0.22}, "shares_at_the_fermi_level_percent": {"Sn 5p": 61, "Ca 3d": 16, "Ag 4d": 9, "Sn 5s": 5, "the rest": 9}, "states_at_the_fermi_level_per_eV_per_atom_of_its_element": {"Ca 3d": 0.27, "Ag 4d": 0.077, "Sn 5s": 0.041, "Sn 5p": 0.52}}, "ground_state": {"method": "r²SCAN", "program": "our DFT code", "energy_above_hull_meV_per_atom": 40, "magnetic_order": "none"}, "notes_on_the_results": {"notes": ["Within 1.5 eV of the Fermi level the density of states, per eV and atom and averaged over about 0.1 eV, is highest (0.56) at −1.05 eV. It stays above half of that from −2.88 to +0.18 eV, which reaches beyond those 1.5 eV. Within 1.5 eV of the Fermi level it is lowest (0.18) at +1.10 eV.", "The remaining notes are on the crystal's structure and ground state.", "Learned potentials relaxed some other structures of this formula and put them higher, and DFT didn't calculate them, so one may still be lower."]}, "run_times": {"this_property": ["Our DFT code, r²SCAN single point with density of states, 2 runs (5 atoms, 9×9×9 k-mesh, 16×16×16 k-mesh for the density of states): 12 s each on 16 vCPUs (AMD EPYC).", "Of these, the runs added for the analysis of the shells (methods run: r²SCAN) used 3.2 vCPU-minutes.", "Of these, the runs added for the analysis of the Fermi level (methods run: r²SCAN) used 3.2 vCPU-minutes.", "A calculation may also rest on runs that weren't added for it."]}}